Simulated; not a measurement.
{"formula": "CaPo", "space_group": "Fm-3m", "property": "lattice thermal conductivity", "of": {"temperature_K": 300}, "method": {"name": "the phonons' Boltzmann equation with three-phonon, four-phonon and isotope scattering, and wave-like tunnelling between branches, on forces from r²SCAN+rVV10", "program": "The DFT code, phono3py 4.13 and FourPhonon 1.3, with our own scripts for the force constants", "known_error": "In our test of r²SCAN near 300 K on 44 crystals that are bonded in three dimensions, it lay typically 13% above single crystals' measured values and 50% above polycrystals', and one in ten was off by a factor of 2."}, "notes": ["The conductivity is a mean over directions, for the perfect lattice as it is at 0 K, whether or not that survives to this temperature.", "The force constants were fitted to the forces in 72 randomly displaced supercells, with Born charges found by perturbation theory with r²SCAN.", "The strongest bonds set the cubic forces' share, which says little of a loosely held atom.", "The carriers' medians are weighted by the heat that each mode carries, and that of the free path needn't be the product of the other two. These medians follow whichever modes still carry the heat, so more scattering can raise them.", "Branches are counted from the lowest at each wavevector.", "The phonons' mesh has 9,261 wavevectors, and a listed mode's share of the heat is that of all its equivalent wavevectors together. The modes nearest Γ also stand for the longer waves that the mesh misses, so their shares, and those of the lowest frequencies, depend on the mesh. The four-phonon rates are sampled at random, so the lifetime and share of a mode that is scattered mostly that way can be far off.", "The grains' walls are taken to scatter every phonon.", "Po is taken as one isotope, and the defects that radioactive decay leaves in a real crystal, which lower its conductivity, are left out.", "Wavevectors q are in the reciprocal axes of the conventional cell.", "The vibrations are calculated without spin–orbit coupling, which can shift them with such heavy atoms.", "The remaining notes are on the crystal's structure and ground state.", "Nearly all the compounds of Po from which the hull is built are copies of like elements' compounds, so a missing competing phase is likelier than usual.", "Without spin–orbit coupling, the gap in r²SCAN+rVV10 of a compound of Pb, Bi or Po can be far wider than the real one, as it is in PbTe and Bi₂Te₃.", "With spin–orbit coupling a gap in r²SCAN+rVV10 is usually too narrow, so it needn't be nearer the real one than the gap without."], "structure": {"cell": {"a": 6.502}, "sites": [["Ca", "4a", 0, 0, 0], ["Po", "4b", 0.5, 0.5, 0.5]], "relaxed_in": "r²SCAN+rVV10", "starting_structure": "a calculated one from the Materials Cloud three-dimensional crystals database, as copied in the data set Massive Atomic Diversity"}, "values": {"conductivity_W_per_m_K": 10, "isotopically_pure_conductivity_W_per_m_K": 10, "conductivity_in_100_nm_grains_W_per_m_K": 5.4, "frequency_below_which_heat_is_carried_in_100_nm_grains_cm-1": {"50%": 53, "90%": 72}, "percent_of_heat_by_the_lowest_three_branches_in_100_nm_grains": 95, "lattice_thermal_diffusivity_mm2_per_s": 8.5, "isochoric_heat_capacity_MJ_per_m3_K": 1.17, "heat_carriers": {"median_free_path_nm": 53, "median_speed_km_per_s": 1.6, "median_lifetime_ps": 32, "percent_of_heat_capacity_that_carries_half_the_heat": 5.9}, "frequency_below_which_heat_is_carried_cm-1": {"50%": 45, "90%": 67}, "percent_of_heat_by_frequency_cm-1": {"0 to 10": 7, "10 to 20": 13, "20 to 30": 11, "30 to 40": 12, "40 to 50": 17, "50 to 60": 19, "60 to 70": 14, "70 to 80": 4, "over 80": 3}, "percent_of_heat_by_branch": {"1": 41, "2": 32, "3": 24, "4": 1, "5": 1, "6": 1}, "modes_that_carry_the_most_heat": [{"branch": 3, "at": "q = (1/21, 1/21, 1/21)", "equivalent_wavevectors": 8, "frequency_cm-1": 13, "speed_km_per_s": 3.1, "lifetime_ps": 520, "percent_of_heat": 4.9}, {"branch": 2, "at": "q = (2/21, 0, 0)", "equivalent_wavevectors": 6, "frequency_cm-1": 8, "speed_km_per_s": 1.7, "lifetime_ps": 1700, "percent_of_heat": 3.1}, {"branch": 1, "at": "q = (2/21, 0, 0)", "equivalent_wavevectors": 6, "frequency_cm-1": 8, "speed_km_per_s": 1.7, "lifetime_ps": 1700, "percent_of_heat": 3.1}, {"branch": 1, "at": "q = (2/21, 2/21, 0)", "equivalent_wavevectors": 12, "frequency_cm-1": 12, "speed_km_per_s": 1.7, "lifetime_ps": 910, "percent_of_heat": 2.8}, {"branch": 1, "at": "q = (4/21, 2/21, 0)", "equivalent_wavevectors": 24, "frequency_cm-1": 18, "speed_km_per_s": 1.5, "lifetime_ps": 510, "percent_of_heat": 2.2}, {"branch": 3, "at": "q = (2/21, 2/21, 2/21)", "equivalent_wavevectors": 8, "frequency_cm-1": 26, "speed_km_per_s": 3.0, "lifetime_ps": 220, "percent_of_heat": 1.4}, {"branch": 1, "at": "q = (2/7, 2/21, 0)", "equivalent_wavevectors": 24, "frequency_cm-1": 24, "speed_km_per_s": 1.3, "lifetime_ps": 330, "percent_of_heat": 1.0}, {"branch": 1, "at": "q = (2/7, 4/21, 0)", "equivalent_wavevectors": 24, "frequency_cm-1": 28, "speed_km_per_s": 1.4, "lifetime_ps": 270, "percent_of_heat": 0.9}], "heat_capacity_weighted_anharmonic_linewidth_percent_of_frequency": 1.7, "cubic_forces_at_classical_thermal_displacements_percent_of_harmonic": 20, "four_phonon_percent_of_heat_carrying_phonons_scattering": 22, "tunnelling_percent_of_conductivity": 0}, "ground_state": {"method": "r²SCAN+rVV10", "program": "dft", "energy_above_hull_meV_per_atom": 0, "magnetic_order": "none"}, "notes_on_the_results": {"notes": ["The conductivity would be 38% higher without four-phonon scattering, and 3% lower in the relaxation-time approximation.", "Our own correction for the longest sound waves, which phono3py's mesh samples poorly, gives 6% of the conductivity.", "By the fitted force constants, the lowest optical mode at Γ is 148 cm⁻¹, with 84% of its kinetic energy on Ca and 16% on Po; and the lowest mode of the waves that double the cell, at X, is 41 cm⁻¹, moving the atoms mostly across the wavevector, with 86% of its kinetic energy on Po and 14% on Ca. A mode can be low because its atoms are heavy, so these shares needn't show which atom is held most loosely.", "A separate calculation of its harmonic spectrum, by frozen waves, found no imaginary mode at its own wavevectors."]}, "run_times": {"this_property": ["Drawing of randomly displaced supercells: 1 s on 4 vCPUs (AMD EPYC).", "r²SCAN+rVV10 single point, 30 runs: from 30 s (22 atoms, 16 k-points) to 67 s (30 atoms, 20 k-points) on 16 vCPUs (AMD EPYC), summing to 20 min.", "r²SCAN+rVV10 single point, 46 runs: from 48 s (16 atoms, 12 k-points) to 3.5 min (28 atoms, 6 k-points) on 4 vCPUs, summing to 76 min.", "r²SCAN DFPT permittivity and Born charges with their ground state (2 atoms, 6×6×6 k-mesh, 6×6×6 k-mesh for the field's response in a reduced basis, 10×10×10 k-mesh for the sum of the electric susceptibility): 32 s on 4 vCPUs (AMD EPYC).", "phono3py and FourPhonon, phonon Boltzmann transport with three-phonon scattering and randomly sampled four-phonon processes, after a fit of force constants to given forces (2 atoms, 9,261 three-phonon q-points): 1.8 min on 16 vCPUs (AMD EPYC).", "Together these used 11 vCPU-hours."]}}